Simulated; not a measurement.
{"formula": "AgRhO2", "space_group": "R-3m", "property": "vacancy", "of": {"defect": "Ag vacancy", "charge": 0}, "method": {"name": "r²SCAN supercell, relaxed in a fixed cell", "program": "dft", "known_error": "In 25 pure metals the vacancy's energy was 0.3 eV from the measured one on average and up to 1.1 eV off, and five vacancies other than O's in compounds with a gap were 0.2 to 1.1 eV too low; no alloy or metallic compound was checked, and of magnetic compounds only two oxides, whose O vacancies were 0.3 and 0.9 eV too high."}, "notes": ["It is in a supercell of 100 atoms that repeats every 10.8 Å.", "In the compound the chemical potential of Ag is at most its element's, and wherever it is lower, the vacancy costs less by as much.", "Only the neutral defect was calculated, though in a crystal with a gap a charged one may cost less.", "The remaining notes are on the crystal's structure and ground state.", "r²SCAN puts Cu's and Ag's filled d levels too high, so such a compound's gap is typically 0.8 to 1.5 eV too narrow, and can close."], "caution": "Some of these results are doubtful; see the notes after them.", "values": {"formation_energy_with_its_atom_put_in_its_element_eV": 0.87, "the_same_with_no_atom_moved_eV": 0.95, "element_as": "fcc Ag (space group Fm-3m)", "change_of_net_moment_muB": 1.0}, "structure": {"cell": {"a": 3.075, "c": 18.684}, "sites": [["Ag", "3a", 0, 0, 0], ["Rh", "3b", 0, 0, 0.5], ["O", "6c", 0, 0, 0.1126]], "relaxed_in": "r²SCAN", "starting_structure": "a calculated one from the Materials Project"}, "ground_state": {"method": "r²SCAN", "program": "dft", "energy_above_hull_meV_per_atom": 0, "magnetic_order": "none"}, "notes_on_the_results": {"notes": ["Relaxing moves the nearest atoms: 2 O by 0.06 Å outwards.", "The crystal's gap in r²SCAN is 0.86 eV, and the vacancy leaves 1.0 empty states about 0.1 eV above the valence band.", "Many real oxides, nitrides and halides trap a hole on one or two anions beside a cation's vacancy, and a functional without exact exchange tends to spread it. So such a vacancy's empty levels may lie much deeper in the gap, and nothing here shows that it is a shallow acceptor.", "A learned potential (PET-OMat) gave DFT its first guess, and found no other low minimum by pushing the atoms around this vacancy."]}, "run_times": {"this_property": ["The learned potential PET-OMat, relaxations of a supercell with a vacancy (99 atoms, 1 defect position): 95 s on 16 vCPUs (AMD EPYC).", "r²SCAN relaxation in a fixed cell, 3 runs (3×3×3 k-mesh, 4 steps): from 41 s (99 atoms) to 70 s (99 atoms, spin-polarised) on 16 vCPUs (AMD EPYC), summing to 2.5 min.", "r²SCAN single point, 4 runs (99 atoms, spin-polarised): from 54 s to 70 s (both of those: 3×3×3 k-mesh) on 16 vCPUs (AMD EPYC), summing to 4.2 min.", "r²SCAN single point (4 atoms, 675 k-points): 6 s on 4 vCPUs (AMD EPYC).", "Together these used 2.2 vCPU-hours.", "Its runs, timed or not, include those on the perfect crystal, but not any shared ones behind its element's energy."]}}